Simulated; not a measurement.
{"formula": "CaMgSnO4", "space_group": "Imma", "property": "effective masses", "method": {"name": "r²SCAN without spin–orbit coupling or phonons, as the bare bands' conductivity masses, averaged over each edge's carriers at 300 K", "program": "The DFT code and BoltzTraP2 26.3.1", "known_error": "In our tests against HSE06 with spin–orbit coupling, r²SCAN's mean masses were 8% off for the electrons of 12 semiconductors and 13% off for the holes of nine, which were mostly too light."}, "notes": ["A carrier's mass is the harmonic mean over directions.", "The distance to the next band is the least at one k-point, among the states within 0.1 eV of the edge.", "Coordinates of k are in the reciprocal axes of the conventional cell.", "The remaining notes are on the crystal's structure and ground state.", "The gap in r²SCAN is typically 20 to 30% too narrow, by our tests."], "structure": {"cell": {"a": 6.365, "b": 6.393, "c": 9.001}, "sites": [["Ca", "4e", 0, 0.25, 0.6356], ["Mg", "4c", 0.25, 0.25, 0.25], ["Sn", "4a", 0, 0, 0], ["O", "8h", 0, 0.0309, 0.2253], ["O", "8i", 0.2171, 0.25, 0.0088]], "relaxed_in": "r²SCAN", "starting_structure": "a calculated one from the Alexandria database"}, "values": {"electron_mass_mₑ": 0.37, "electron_masses_by_direction_mₑ": {"along b": 0.31, "along c": 0.37, "along a": 0.45}, "electron_density_of_states_mass_mₑ": 0.37, "effective_density_of_conduction_states_at_300_K_per_cm3": 5.5e+18, "conduction_bottom_at": "Γ", "distance_to_the_next_conduction_band_eV": 2.42, "hole_mass_mₑ": 2.7, "hole_masses_by_direction_mₑ": {"along a": 1.5, "along c": 3.5, "along b": 6.3}, "hole_density_of_states_mass_mₑ": 3.0, "effective_density_of_valence_states_at_300_K_per_cm3": 1.3e+20, "valence_top_at": "zone-boundary point k = (0, 0, 1)", "distance_to_the_next_valence_band_eV": 0.09}, "ground_state": {"method": "r²SCAN", "program": "dft", "energy_above_hull_meV_per_atom": 68, "magnetic_order": "none"}, "run_times": {"this_property": ["r²SCAN single point with band energies, 2 runs (14 atoms, 48 k-points): 12 s (bands at 58 k-points) and 18 s (bands at 70 k-points) on 4 vCPUs (AMD EPYC).", "r²SCAN single point with band energies, 4 runs (14 atoms, 48 k-points): from 12 s (bands at 199 k-points) to 23 s (bands at 320 k-points) on 16 vCPUs (AMD EPYC), summing to 65 s.", "BoltzTraP2, band interpolation and Boltzmann transport (14 atoms, 7 bands, 502 irreducible k-points): 28 s on 4 vCPUs (AMD EPYC).", "Together these used 21 vCPU-minutes."]}}